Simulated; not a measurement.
{"formula": "LaTi2O5", "space_group": "Pmmn", "property": "Raman spectrum", "method": {"name": "harmonic modes at Γ, from force constants by displacements in r²SCAN+U", "program": "The DFT code, with our own scripts for the modes and their symmetries", "known_error": "In our tests on 8 metals, half of 23 measured Raman lines were met within 2.1%, but three were 13 to 15% off; none of those crystals had an imaginary mode at Γ."}, "notes": ["Only a few kinds of bond are examined in naming a mode's motion, so it may also stretch others.", "The lines' areas aren't calculated.", "The magnetic order has less symmetry than the atoms, and the modes are averaged over its domains, so any splitting that it causes is left out.", "Scattering by magnons is left out.", "A negative frequency is an imaginary one.", "The k-points can move a metal's low modes far: in our tests a denser mesh raised one by half in one metal, and made a large imaginary one real in another.", "Wavevectors q are in the reciprocal axes of the conventional cell.", "The remaining notes are on the crystal's structure and ground state.", "r²SCAN+U can choose the wrong magnetic order, or give one to a crystal that really has none.", "A U can give moments to a compound with one d electron that really has none, as it does the metal SrVO₃, and VO₂, whose ions really pair."], "caution": "Some of these results are doubtful; see the notes after them.", "structure": {"origin_choice": 2, "cell": {"a": 3.753, "b": 11.694, "c": 4.918}, "sites": [["La", "2a", 0.25, 0.25, 0.1422], ["Ti", "4e", 0.25, 0.5931, 0.389], ["O", "2b", 0.25, 0.75, 0.5261], ["O", "4e", 0.25, 0.0783, 0.4719], ["O", "4e", 0.25, 0.6258, 0.0365]], "relaxed_in": "r²SCAN+U (U = 1.4 eV on Ti)", "starting_structure": "a calculated one from the Alexandria database"}, "values": {"lines_allowed_by_symmetry": 24, "strongest_line_cm-1": null, "strongest_line_percent_of_area": null, "strongest_line_efficiency_1e-9_per_cm_per_sr": null, "total_efficiency_1e-9_per_cm_per_sr": null, "lines": [{"frequency_cm-1": -90, "symmetry": "B3g", "kinetic_energy_and_motion": "O 62%, La 35%"}, {"frequency_cm-1": 60, "symmetry": "Ag", "kinetic_energy_and_motion": "La 58%, Ti 23%, O 20%"}, {"frequency_cm-1": 91, "symmetry": "B2g", "kinetic_energy_and_motion": "La 82%"}, {"frequency_cm-1": 114, "symmetry": "B3g", "kinetic_energy_and_motion": "La 47%, O 46%"}, {"frequency_cm-1": 192, "symmetry": "Ag", "kinetic_energy_and_motion": "La 41%, O 36%, Ti 23%"}, {"frequency_cm-1": 197, "symmetry": "B1g", "kinetic_energy_and_motion": "Ti 54%, O 46%"}, {"frequency_cm-1": 200, "symmetry": "B3g", "kinetic_energy_and_motion": "Ti 60%, O 29%"}, {"frequency_cm-1": 201, "symmetry": "B2g", "kinetic_energy_and_motion": "Ti 47%, O 36%, La 18%"}, {"frequency_cm-1": 258, "symmetry": "B3g", "kinetic_energy_and_motion": "Ti 52%, O 43%"}, {"frequency_cm-1": 279, "symmetry": "B2g", "kinetic_energy_and_motion": "O 81%, Ti 19%"}, {"frequency_cm-1": 283, "symmetry": "Ag", "kinetic_energy_and_motion": "O 53%, Ti 47%"}, {"frequency_cm-1": 294, "symmetry": "B1g", "kinetic_energy_and_motion": "O 62%, Ti 38%"}, {"frequency_cm-1": 317, "symmetry": "Ag", "kinetic_energy_and_motion": "O 92%"}, {"frequency_cm-1": 346, "symmetry": "B3g", "kinetic_energy_and_motion": "O 64%, Ti 34%"}, {"frequency_cm-1": 374, "symmetry": "B2g", "kinetic_energy_and_motion": "O 81%, Ti 18%"}, {"frequency_cm-1": 396, "symmetry": "Ag", "kinetic_energy_and_motion": "O 53%, Ti 47%"}, {"frequency_cm-1": 411, "symmetry": "B3g", "kinetic_energy_and_motion": "O 92%; stretches Ti–O"}, {"frequency_cm-1": 431, "symmetry": "Ag", "kinetic_energy_and_motion": "O 75%, Ti 25%"}, {"frequency_cm-1": 485, "symmetry": "Ag", "kinetic_energy_and_motion": "O 95%; stretches Ti–O"}, {"frequency_cm-1": 525, "symmetry": "B3g", "kinetic_energy_and_motion": "O 92%; stretches Ti–O"}, {"frequency_cm-1": 574, "symmetry": "B1g", "kinetic_energy_and_motion": "O 92%; stretches Ti–O"}, {"frequency_cm-1": 578, "symmetry": "B2g", "kinetic_energy_and_motion": "O 91%; stretches Ti–O"}, {"frequency_cm-1": 687, "symmetry": "B3g", "kinetic_energy_and_motion": "O 72%, Ti 28%; stretches Ti–O"}, {"frequency_cm-1": 767, "symmetry": "Ag", "kinetic_energy_and_motion": "O 78%, Ti 22%; stretches Ti–O"}], "optical_modes_by_where_symmetry_allows_them": {"Raman": "8Ag + 3B1g + 5B2g + 8B3g", "infrared": "7B1u + 7B2u + 4B3u", "neither Raman nor infrared": "3Au"}}, "ground_state": {"method": "r²SCAN+U", "program": "dft", "energy_above_hull_meV_per_atom": 78, "magnetic_order": "antiferromagnetic"}, "notes_on_the_results": {"notes": ["In frozen waves, with the same functional and other k-points, the mode nearest to the one at 90i cm⁻¹ lies at 76i, so that frequency is doubtful.", "In r²SCAN+U the crystal has no gap, so any laser would be in resonance.", "An imaginary frequency means that in r²SCAN+U the crystal would distort along that vibration. Moving the atoms along the vibration at 937i cm⁻¹ would lower the space group to Pmn2_1.", "An imaginary mode, B2u at 937i cm⁻¹, isn't Raman-active, and so isn't among the lines.", "Its harmonic spectrum, by frozen waves, has a mode of 1232i cm⁻¹ at q = (1/2, 0, 0), so the crystal may distort at 0 K, and all of this is for the undistorted structure. With a Hubbard U, so large an imaginary mode probably means that the electrons' calculated state is itself unstable, or nearly so, to an order of charges or orbitals that its cell or symmetry leaves out. It then doesn't show that the real crystal distorts. The numbers here are for that same state, and may be far off. r²SCAN can invent an imaginary mode in a magnetic metal: in our test it gave a stable ferromagnet (hcp Co) a large one, in two programs.", "The remaining notes are on the crystal's structure and ground state.", "The crystal lies 78 meV per atom above another structure of this formula, one built by analogy with a form of LaMn₂O₅, in space group Pba2.", "The crystal comes out as a metal with its U, which suits insulators: a U favours moments, and an order of charges or orbitals that would open a gap can be missed."]}, "run_times": {"this_property": ["r²SCAN+U finite-difference Γ-point phonons with their ground state (32 atoms, 216 k-points, spin-polarised): 8.3 h on 16 vCPUs (AMD EPYC)."]}}